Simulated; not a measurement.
{"formula": "La4O3N2", "space_group": "C2/m", "property": "relaxed structure and formation energy", "method": {"name": "r²SCAN", "program": "dft", "known_error": "On oxides and halides in our tests, it missed measured formation enthalpies by 0.07 eV per atom and volumes by 1% on average. Its competing phases and elements may have used any of our builds. Put on one zero, their energies agreed within 0.13 meV per atom in nine of ten, but about one magnetic run in fifty ended in another state."}, "notes": ["A learned potential took the relaxation's first steps, and DFT finished it. No distortion of lower symmetry was looked for, except any that an order of spins or orbitals brings, so the crystal may be unstable against one.", "The hull is built from a list of measured and predicted phases of these elements, in the same method. Most of those were relaxed by a learned potential and then loosely by DFT, which in a few left the potential's cell as it was.", "A label such as La1 counts that element's sites, in the structure's order.", "The formation energy is relative to double hcp La, O₂ molecules and N₂ molecules.", "Our list of phases has no other structure of this formula, so none was compared.", "The gap in r²SCAN is typically 20 to 30% too narrow, by our tests."], "structure": {"cell": {"a": 12.205, "b": 3.696, "c": 9.392, "beta": 124.7}, "sites": [["La", "4i", 0.2506, 0, 0.336], ["La", "4i", 0.4189, 0, 0.1158], ["O", "2a", 0, 0, 0], ["O", "4i", 0.1888, 0, 0.83], ["N", "4i", 0.3603, 0, 0.6423]], "relaxed_in": "r²SCAN", "before_relaxation": {"source": "a calculated one from the Alexandria database", "space_group": "C2/m", "cell": {"a": 12.262, "b": 3.708, "c": 9.427, "beta": 125.01}, "sites": [["La", "4i", 0.2499, 0, 0.3362], ["La", "4i", 0.4187, 0, 0.1156], ["O", "2a", 0, 0, 0], ["O", "4i", 0.1872, 0, 0.8299], ["N", "4i", 0.3592, 0, 0.6421]]}}, "values": {"formation_energy_eV_per_atom": -2.629, "energy_above_hull_meV_per_atom": 97, "cohesive_energy_eV_per_atom": 6.39, "band_gap_eV": 1.93, "gap_is_direct": false, "least_direct_gap_eV": 2.06, "density_g_per_cm3": 6.02, "volume_Å3_per_atom": 19.35, "magnetic_order": "none", "dimensions_of_bonding": 3, "is_polar": false, "nearest_neighbours_Å": {"La–N": 2.34, "La–O": 2.48}, "neighbours": {"La1": "3 N (2 at 2.37 and 1 at 2.38 Å) and 3 O (2 at 2.78 and 1 at 2.88 Å)", "La2": "1 N at 2.34 Å and 5 O (2 at 2.48, 1 at 2.55 and 2 at 2.61 Å) [LaNO₅ octahedron, angles 80 to 105°]", "O1": "6 La (4 at 2.61 and 2 at 2.88 Å)", "O2": "5 La (2 at 2.48, 1 at 2.55 and 2 at 2.78 Å)", "N": "4 La (1 at 2.34, 2 at 2.37 and 1 at 2.38 Å)"}, "shortest_distances_of_other_pairs_Å": {"La–La": 3.6}, "lowest_mixture_of_other_formulas": [{"formula": "La2O3", "space_group": "P-3m1", "share_of_atoms": 0.556, "formation_energy_eV_per_atom": -3.683, "structure_is_from": "the Materials Project"}, {"formula": "LaN", "space_group": "I4mm", "share_of_atoms": 0.444, "formation_energy_eV_per_atom": -1.531, "structure_is_from": "our own calculations"}], "energy_above_that_mixture_meV_per_atom": 97}, "notes_on_the_results": {"notes": ["Through its 3 O and 3 N, La1 shares edges with 9 La, and corners with 4 La (La–N/O–La 136 to 180°). Through its 5 O and 1 N, La2 shares edges with 10 La, and corners with 5 La (La–N/O–La 136 to 180°).", "The LaN in the mixture lies 12 meV per atom below a measured form, which is in space group Fm-3m (COD 1537959).", "No moments survive from a start with parallel spins.", "The band gap is indirect, from the zone-boundary point k = (1, 0, −0.5) to the zone-boundary point k = (1, 0, 0). The least direct gap lies at a point near k = (0.88, 0, −0.36). Here k is in the reciprocal axes of the conventional cell."]}, "run_times": {"relaxation_and_ground_state": ["The learned potential PET-MAD, first guess at the structure, which DFT may not use (9 atoms): 17 s on 4 vCPUs (AMD EPYC).", "r²SCAN single point, 2 runs (9 atoms): 11 s (60 k-points, spin-polarised) and 15 s (200 k-points) on 4 vCPUs (AMD EPYC).", "r²SCAN relaxation (9 atoms, 60 k-points, 6 steps): 15 s on 4 vCPUs (AMD EPYC).", "r²SCAN single point with band energies, 3 runs (9 atoms, 60 k-points): from 8 s (bands at 20 k-points) to 20 s (bands at 115 k-points) on 4 vCPUs (AMD EPYC), summing to 39 s.", "Together these used 6.5 vCPU-minutes."]}}